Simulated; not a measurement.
{"formula": "Nb2AuSn", "space_group": "I4/mmm", "property": "optical response and colour of a metal", "method": {"name": "r²SCAN", "program": "dft", "known_error": "In our tests on 21 metals, its reflectance near 633 nm missed the measured one by 4 percentage points in the median, but by 19 to 28 in copper, TiN and AuAl₂, and in an earlier test by 38 in VN."}, "notes": ["The spectrum is that of independent particles, without local fields or spin–orbit coupling. The free electrons' damping isn't calculated, but taken as 0.1 eV. The transitions between bands are smeared by 0.1 eV, and their lifetimes, which would smooth peaks and dips, are left out.", "A reflectance is a flat surface's at normal incidence, and the colour is that of its mirror reflection in daylight. They and ε are means over polarisations. The film is free-standing and has that mean ε, and the sunlight is AM1.5G. The sphere is far smaller than the wavelength, and a value for a range is a mean over photon energy.", "r²SCAN puts the filled d bands of Au too high, so any transitions from them begin too low, in a true metal by some tenths of an eV.", "The lowest plasmon is taken as the first energy at which ε₁ rises through zero with an ε₂ under 2, or under 5 if that zero is sharp. The strongest peak of energy loss can lie far higher. Over 8 eV ε₁ often grazes zero, so the plasmon can be many eV wide, and another zero could have counted. Its energy hasn't been tested against measurement."], "values": {"unscreened_plasma_energy_of_free_electrons_eV": 4.61, "least_unscreened_plasma_energy_over_polarisations_eV": 3.35, "polarisation_of_plasmon_and_onset": "across c", "lowest_plasmon_eV": 16.12, "interband_onset_eV": null, "reflectance_percent": {"450 nm": 52, "550 nm": 52, "633 nm": 51, "650 nm": 52}, "permittivity_at_633_nm": {"ε1": 3.3, "ε2": 20}, "interband_ε2": {"0.5 eV": 34, "0.75 eV": 34, "1 eV": 33, "1.25 eV": 34, "1.5 eV": 27, "2 eV": 20, "3 eV": 16, "5 eV": 14}, "colour_CIELAB": {"L*": 77, "a*": 0, "b*": 0, "C*": 0}, "sunlight_absorbed_by_an_opaque_piece_percent": 43, "daylight_through_a_10_nm_film_percent": 22, "width_of_hyperbolic_range_eV": 0.0, "absorption_of_a_small_sphere_in_water_um2_per_um3": {"400 to 700 nm": 13, "700 to 1350 nm": 4.9}, "mean_interband_ε2_from_800_to_2500_nm": 33}, "structure": {"cell": {"a": 4.06, "c": 8.867}, "sites": [["Nb", "4d", 0, 0.5, 0.25], ["Au", "2a", 0, 0, 0], ["Sn", "2b", 0, 0, 0.5]], "relaxed_in": "r²SCAN", "starting_structure": "a calculated one from the Alexandria database"}, "ground_state": {"method": "r²SCAN", "program": "dft", "energy_above_hull_meV_per_atom": 0, "magnetic_order": "none"}, "notes_on_the_results": {"notes": ["The free electrons' plasma energy is 4.61 eV (5.1 across c and 3.3 along c). The plasmon is given for light polarised across c, where the crystal conducts best. That polarisation's ε₁ first rises through zero at 1.10 eV, but with an ε₂ of 34 that is too damped to count as a plasmon. The lowest zero that is sharp, or has little loss, is the plasmon at 16.12 eV.", "Up to 8 eV, the mean ε₂ of the transitions between bands has a local peak of 14 at 5.1 eV. For light polarised across c, the ε₂ of the transitions between bands is already over 1 at 0.3 eV, the lowest energy that is looked at, so no onset is given. A clear window, in which it stays under 1 just above the plasmon, is looked for only where the plasmon lies under 5 eV.", "At 633 nm, depending on the polarisation, it reflects 50% across c and 53% along c, a contrast of 3 points.", "The absorption of a small sphere of it in water has no strong, clear peak between 0.5 and 5 eV, but rises to 36 μm² per μm³ by 5 eV. The sphere's plasmon needs ε₁ near −3.5 and a small ε₂.", "From 5.00 eV to 7.03 eV, ε₁ is negative for one polarisation and positive for another, and that is the widest of several such stretches. But to count as hyperbolic it has to be larger in size than ε₂ in both, and no such range is 0.05 eV wide. Within that stretch it comes nearest at 5.82 eV, where ε is −5.1 + 12i across c and 4.1 + 9.8i along c."]}, "run_times": {"this_property": ["r²SCAN single point with independent-particle optics (4 atoms, 864 k-points, 63 bands, k·p interpolation between the k-points): 37 s on 4 vCPUs (AMD EPYC)."]}}